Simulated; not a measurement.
{"step": "HCHO* → CH2* + O*", "face": "Ir(100)", "about": "Part of a network of reactions for the thermal atomic layer deposition of Ir on itself. The slab was cut from the crystal at rev-vdW-DF2's lattice (a = 3.859 Å), and is 7.7 Å thick, with its lowest 60% of atoms held. In rev-vdW-DF2 its surface energy is 22% above that of the lowest face that was tried, (111). In rev-vdW-DF2's tests of this slab with Cl, CO and an adatom, a finer k-mesh than the energies' moved an energy of adsorption by up to 0.009 eV (0.5%), a wider cell (where the site was the same) by 0.02 eV (0.9%), and more held layers by 0.06 eV (3.3%), where the percentages are of those energies' mean size. This face is as it was cut. A real clean Ir(100) takes on a denser, nearly hexagonal top layer, which many adsorbates undo, and which wasn't calculated.", "method": "Plane-wave PAW DFT in our DFT code. rev-vdW-DF2 made the structures and vibrations, from starts that learned potentials proposed, and r²SCAN+rVV10, optB88-vdW and RPBE are single points on those structures. optB88-vdW is close kin to rev-vdW-DF2, so their agreement shows little, and RPBE has no dispersion, so it binds large fragments too weakly. A star marks what is adsorbed. Each fragment is alone in its cell on a clean face, where a film that grows is crowded and rough. Energies are electronic, with no zero-point energy unless they say so. The slab is Ir80, with its lowest 48 atoms held, in a cell of 1.19 nm² by 22.5 Å, with a dipole correction. Its k-mesh is 2×2 shifted for structures and 3×3 shifted for energies, which are extrapolated from a Gaussian smearing of 0.2 eV. Each energy had a search for lower electronic states. rev-vdW-DF2's also tested for a magnet, and the other methods have spin only where it found one. Wavenumbers are with the slab held still, so by the reduced mass the stretch of a bond to one of its atoms is too low, by up to about half where that atom is much the lighter. Reactants and products are each at their lowest found, and apart, from runs that aren't among those timed here. Free molecules and solids were relaxed in rev-vdW-DF2 too, in cells and meshes of their own, and each method has one cutoff for them and the slab. Atoms count as bonded within 1.22 times the sum of their covalent radii plus 0.1 Å, and hollows of different stacking aren't told apart.", "search": "The learned potential PET-MAD began 18 scans and 40 guesses with the bonds half made, and refined the lowest, which it also tried at 24 other places. Another learned potential climbed from 32 copies of the lowest tops. DFT tried 1 of the lowest paths, and a lower one may exist. Moves between sites and conformers are taken to be faster than the step. One calculator jumped between all these structures, which is the likely cause of any warning on its trajectory's energy.", "known_errors": ["Against 15 barriers of small molecules on Ru, Rh, Ir and NiAl, derived from measurements (three are those of functionals that match molecular beams, one of them RPBE), the mean absolute error was 0.41 eV (46% of the mean size) in rev-vdW-DF2, 0.50 (55%) in r²SCAN+rVV10, 0.35 (39%) in optB88-vdW and 0.16 (18%) in RPBE. On average rev-vdW-DF2 put the 7 from the gas 0.56 eV (77%) too low, the 5 splittings on the surface 0.29 eV (31%) too low and the 3 recombinations 0.28 eV (22%) too high. In rev-vdW-DF2, 29 differences between them of over 0.2 eV (0.87 on average) were 58% off, and 86% had the right sign. So rev-vdW-DF2 missed our pass mark (0.2 eV and 25%, with differences under 50% off and 85% right in sign). RPBE met it. Trends between faces are barely tested. No measured case had a halogen, a precursor or a large ligand, or was on Mo or a silicide.", "A random 162 steps were searched again on PET-MAD alone, about three times as hard and from another seed. In rev-vdW-DF2 its top was over 0.1 eV lower (about 14% of a typical barrier) in 24, and that much higher in 11. Only 10 of the lower ones were converged saddles that lead to the products, and those were at most 0.5 eV lower.", "As a test of the program alone, VASP made r²SCAN+rVV10 single points on the same structures for 1099 steps of smaller fragments without spin. Its barriers differed from our DFT code's by a mean 0.004 eV (0.6% of their mean size), and by at most 0.03."], "outcome": "The top is a saddle that was converged on DFT's forces, with a negative curvature along its mode. DFT relaxations from its two sides gave the structures before and after it. Those could stop at 0.05 eV/Å, so either may be a shelf and no true minimum.", "top_above_the_reactants_eV": {"rev-vdW-DF2": 0.81, "r²SCAN+rVV10": 0.92, "optB88-vdW": 0.7, "RPBE": 0.75, "range": "0.22 eV, 28% of their mean size (0.22 eV without RPBE)"}, "top_above_the_free_molecule_eV": {"rev-vdW-DF2": -0.67, "r²SCAN+rVV10": -0.91, "optB88-vdW": -0.67, "RPBE": 0.14, "range": "1.05 eV, 176% of their mean size (0.24 eV without RPBE)", "signs": "differ, but only by RPBE's"}, "reaction_energy_eV": {"rev-vdW-DF2": -0.21, "r²SCAN+rVV10": -0.18, "optB88-vdW": -0.3, "RPBE": -0.31, "range": "0.13 eV, 52% of their mean size (0.12 eV without RPBE)", "signs": "agree"}, "rates": {"about": "By transition-state theory, at kT/h over the highest in free energy of the top and the two sides, with no tunnelling, diffusion or count of equivalent paths. Where two fragments meet, a constant is per site, and is to be multiplied by both coverages. The adsorbate's atoms vibrate harmonically on a rigid slab, with imaginary modes and those under 50 cm⁻¹ raised to that, which understates the entropy of what is loosely bound.", "°C": [200, 300, 400], "forward": {"rev-vdW-DF2_zero_point_change_to_the_top_eV": 0.0, "rev-vdW-DF2_prefactor_over_the_top_at_300_°C_per_s": "2.1e+13", "log10_rate_constant_per_s": {"rev-vdW-DF2": [4.6, 6.2, 7.3], "r²SCAN+rVV10": [3.5, 5.3, 6.5], "optB88-vdW": [5.8, 7.2, 8.2], "RPBE": [5.3, 6.8, 7.8], "range": [2.3, 1.9, 1.7], "range_without_RPBE": [2.3, 1.9, 1.7]}}, "backward": {"rev-vdW-DF2_zero_point_change_to_the_top_eV": -0.03, "rev-vdW-DF2_prefactor_over_the_top_at_300_°C_per_s": "8.2e+12", "log10_rate_constant_per_s": {"rev-vdW-DF2": [2.2, 4.1, 5.5], "r²SCAN+rVV10": [1.5, 3.5, 4.9], "optB88-vdW": [2.5, 4.4, 5.7], "RPBE": [1.9, 3.8, 5.2], "range": [1.0, 0.9, 0.8], "range_without_RPBE": [1.0, 0.9, 0.8]}}, "from_the_gas": {"about": "Of an ideal gas that is trapped at every collision, and then either leaves or takes this step, on 15 sites a nm².", "collisions_per_site_and_s_at_10_Pa": [15000.0, 13000.0, 12000.0], "log10_chance_per_collision": {"rev-vdW-DF2": [0.0, 0.0, 0.0], "r²SCAN+rVV10": [0.0, 0.0, 0.0], "optB88-vdW": [0.0, 0.0, -0.1], "RPBE": [-5.8, -5.4, -5.1], "range": [5.8, 5.4, 5.1], "range_without_RPBE": [0.0, 0.0, 0.1]}}}, "in_rev-vdW-DF2": {"apart": {"HCHO*": "C to 2 Ir; H to 1 Ir; O to 2 Ir", "CH2*": "C to 2 Ir", "O*": "O to 2 Ir"}, "along_the_path": {"before": {"eV_against_the_top_on_the_structures_mesh": -0.83, "parting_C1–O4_Å": 1.41, "bonded": "C to 2 Ir; H to 1 Ir; O to 2 Ir"}, "top": {"eV_against_the_top_on_the_structures_mesh": 0.0, "parting_C1–O4_Å": 2.1, "bonded": "C to 1 Ir; O to 2 Ir"}, "after": {"eV_against_the_top_on_the_structures_mesh": -0.75, "parting_C1–O4_Å": 2.62, "bonded": "C to 2 Ir; O to 2 Ir"}}, "at_the_top": {"bonds_to_the_slab_Å": {"C1–Ir(s)": [1.94], "O4–Ir(s)": [1.98, 1.99]}, "own_bonds_Å": {"C1–H2": 1.1, "C1–H3": 1.1}, "bader_charge_e": -0.7, "bader_charges_e": {"C1": -0.1, "H2": 0.09, "H3": 0.08, "O4": -0.75}, "work_function_eV": {"clean": 5.81, "with_it": 5.54}, "d_band_centre_of_the_bonded_atoms_when_clean_eV": -2.02, "largest_move_of_a_slab_atom_Å": 0.13, "wavenumbers_cm-1": "328i 124 198 365 461 559 619 700 942 1333 2952 3054", "structure_Å": "C1 0.00 0.00 1.87; H2 0.73 -0.44 2.56; H3 -0.94 0.30 2.36; O4 -0.78 -1.91 1.46; Ir(s) 0.53 0.66 0.12; Ir(s) 0.64 -2.13 0.09; Ir(s) -2.23 -2.07 0.11"}}, "notes": ["No barrier was sought between the gas and its adsorbed state."], "run_times": ["a search for a fragment's poses with the learned potential PET-MAD (84 atoms): 285 s on 16 vCPUs (Intel Xeon).", "a search for a step's saddles with the learned potential PET-MAD (84 atoms): 1,623 s on 16 vCPUs (Intel Xeon).", "rev-vdW-DF2 search for a saddle and its ends in our DFT code, with the learned potential PET-MAD choosing the steps (84 atoms): 1,246 s on 16 vCPUs (Intel Xeon).", "rev-vdW-DF2 relaxation of a slab in our DFT code (80 atoms): 58 s on 16 vCPUs (Intel Xeon).", "rev-vdW-DF2 single point on a slab in our DFT code, with a search for lower electronic states, 3 runs (80 to 84 atoms): 42 to 715 s each on 16 vCPUs (AMD EPYC, Intel Xeon).", "r²SCAN+rVV10 single point on a slab in our DFT code, with a search for lower electronic states, 2 runs (80 to 84 atoms): 184 to 230 s each on 16 vCPUs (AMD EPYC).", "optB88-vdW single point on a slab in our DFT code, with a search for lower electronic states, 2 runs (80 to 84 atoms): 52 to 99 s each on 16 vCPUs (AMD EPYC, Intel Xeon).", "RPBE single point on a slab in our DFT code, with a search for lower electronic states, 2 runs (80 to 84 atoms): 84 s each on 16 vCPUs (Intel Xeon).", "searches for saddles and their ends with a learned potential, and not DFT (84 atoms): 18 s on one shared H100.", "rev-vdW-DF2 force constants of an adsorbate by finite differences in our DFT code (84 atoms): 663 s on 16 vCPUs (AMD EPYC)."]}